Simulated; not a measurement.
{"formula": "AgInGeSe4", "space_group": "I-4", "property": "refractive index and optical absorption", "method": {"name": "r²SCAN+rVV10 by independent particles, moved to HSE06's gap, without excitons, local fields, phonons or spin–orbit coupling", "program": "dft", "known_error": "In our tests on 54 crystals with direct gaps over 1.2 eV, it missed the refractive index measured below the gap by 3% on average, while Abbe numbers were about a quarter too high, and absorption near the edge was often only half the measured."}, "notes": ["The onsets share the error of HSE06's gap. In our tests on 80 compounds of Cu or Ag, HSE06 missed the measured gap by 0.35 eV on average, and was usually too narrow.", "The remaining notes are on the crystal's structure and ground state.", "r²SCAN+rVV10 puts Cu's and Ag's filled d levels too high, so such a compound's gap is typically 0.6 to 1.1 eV too narrow, and can close."], "caution": "Some of these results are doubtful; see the notes after them.", "values": {"refractive_index_at_long_wavelengths": 2.65, "electronic_permittivity": 7.01, "refractive_index_at_589_nm": 3.04, "refractive_index_at_589_nm_by_polarisation": {"across c": 3.08, "along c": 2.96}, "birefringence_at_long_wavelengths": 0.058, "birefringence_at_589_nm": 0.114, "abbe_number": null, "onset_of_direct_absorption_at_1_per_μm_eV": 2.04, "onset_above_band_gap_eV": 0.03, "onset_of_direct_absorption_at_10_per_μm_eV": 2.77, "direct_absorption_at_589_nm_per_μm": 1.8, "efficiency_of_an_ideal_solar_cell_0.5_μm_thick_by_direct_absorption_percent": 21.0}, "structure": {"cell": {"a": 6.02, "c": 10.547}, "sites": [["Ag", "2a", 0, 0, 0], ["In", "2b", 0, 0, 0.5], ["Ge", "2c", 0, 0.5, 0.25], ["Se", "8g", 0.2435, 0.2524, 0.356]], "relaxed_in": "r²SCAN+rVV10", "starting_structure": "a calculated one from the Alexandria database"}, "ground_state": {"method": "r²SCAN+rVV10", "program": "dft", "energy_above_hull_meV_per_atom": 19, "magnetic_order": "none"}, "notes_on_the_results": {"notes": ["Every transition is moved up by 0.57 eV, which makes the least direct gap 2.01 eV, as in HSE06. That is also its band gap.", "The transition across r²SCAN+rVV10's least direct gap, at Γ, is allowed: its Kane energy 2|p|²/m is 5.38 eV, as a mean over polarisations (8.1 across c and 0.00 along c). That is summed over the 2 transitions within about 0.03 eV of the lowest.", "Some polarisation reaches 1 per μm at 2.03 eV, and at 2.27 eV all of them do, a spread of 0.24 eV. By axis, it is first reached at 2.03 eV across c and 2.27 eV along c.", "Up to 9 eV, the mean ε₂, smoothed, has peaks of 6.0 at 3.1 eV, 6.9 at 3.7 eV, 10 at 5.6 eV and 8.3 at 6.4 eV.", "Light of 589 nm lies above the direct gap, so the index there is the real part of a complex one, which we haven't tested and which can change fast with the wavelength. The mean index rises by 0.2764 from 656 to 486 nm, for an Abbe number of 7.4, which doesn't count, since the crystal absorbs at or near those wavelengths.", "Sunlight (AM1.5G) offers 14.3 mA/cm² above the band gap of 2.01 eV, of which a film 500 nm thick on a mirror, with no reflection at its front, absorbs 13.4. With only the radiative loss of a perfect absorber with that gap, a film's efficiency would be 21.0%.", "Spin–orbit coupling, which is left out, narrows the band gap by 0.09 eV, and may move the onsets by as much.", "The remaining notes are on the crystal's structure and ground state.", "The crystal lies 19 meV per atom above another structure of this formula, one from the Materials Project in space group I-4 too but with its atoms arranged differently."]}, "run_times": {"this_property": ["HSE06 single point with band energies (7 atoms, 75 k-points, bands at 5 k-points): 38 s on 16 vCPUs (AMD EPYC).", "r²SCAN+rVV10 single point with independent-particle optics, 2 runs (7 atoms, 5×5×5 k-mesh): 34 s (1 k-point for the optics, 12 empty bands) and 2.6 min (35 empty bands) on 4 vCPUs (AMD EPYC).", "Together these used 23 vCPU-minutes."]}}